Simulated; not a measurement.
{"formula": "C6H6ClNO2S", "space_group": "Cc", "property": "effective masses", "method": {"name": "r²SCAN+rVV10 without spin–orbit coupling or phonons, as the bare bands' conductivity masses, averaged over each edge's carriers at 300 K", "program": "The DFT code and BoltzTraP2 26.3.1"}, "notes": ["A carrier's mass is the harmonic mean over directions.", "The distance to the next band is the least at one k-point, among the states within 0.1 eV of the edge.", "Values are capped at 50 mₑ. A heavier mass is only rough, and the interpolation's noise can make it far too light.", "Coordinates of k are in the reciprocal axes of the conventional cell.", "The remaining notes are on the crystal's structure and ground state.", "In a crystal of molecules, the gap in r²SCAN+rVV10 was typically 35 to 45% narrower than by G₀W₀ in our tests."], "caution": "Some of these results are doubtful; see the notes after them.", "structure": {"cell": {"a": 7.021, "b": 14.392, "c": 7.429, "beta": 92.93}, "sites": [["C", "4a", 0, 0.0423, 0], ["C", "4a", -0.0002, 0.0539, 0.4891], ["C", "4a", 0.1602, 0.0927, 0.9555], ["C", "4a", 0.1605, 0.1001, 0.4338], ["C", "4a", 0.3217, 0.0456, 0.9015], ["C", "4a", 0.322, 0.0506, 0.3905], ["H", "4a", 0.0589, 0.2596, 0.7018], ["H", "4a", 0.1628, 0.1751, 0.4228], ["H", "4a", 0.3032, 0.2556, 0.73], ["H", "4a", 0.3768, 0.4208, 0.5441], ["H", "4a", 0.3749, 0.4073, 0.024], ["H", "4a", 0.4479, 0.0864, 0.3484], ["O", "4a", 0.3077, 0.2436, 0.0988], ["O", "4a", 0.4592, 0.2637, 0.5275], ["N", "4a", 0.1762, 0.2652, 0.788], ["S", "4a", 0.1503, 0.2152, 0.9789], ["Cl", "4a", 0.0253, 0.3948, 0.3463]], "relaxed_in": "r²SCAN+rVV10", "starting_structure": "a measured one from the Crystallography Open Database"}, "values": {"electron_mass_mₑ": 8.0, "electron_masses_by_direction_mₑ": {"at 2° from c": 3.0, "at 2° from the normal to the bc plane": 31, "along b": "over 50"}, "electron_density_of_states_mass_mₑ": 9.9, "effective_density_of_conduction_states_at_300_K_per_cm3": 7.8e+20, "conduction_bottom_at": "zone-boundary point k = (0, 1, 0)", "distance_to_the_next_conduction_band_eV": 0.2, "hole_mass_mₑ": 16, "hole_masses_by_direction_mₑ": {"at 4° from a": 8.8, "along b": 16, "at 4° from the normal to the ab plane": "over 50"}, "hole_density_of_states_mass_mₑ": 18, "effective_density_of_valence_states_at_300_K_per_cm3": 2e+21, "valence_top_at": "near k = (0.11, 0, −0.44)", "distance_to_the_next_valence_band_eV": 0.0}, "ground_state": {"method": "r²SCAN+rVV10", "program": "dft", "energy_above_hull_meV_per_atom": 291, "magnetic_order": "none"}, "notes_on_the_results": {"notes": ["Electrons, whose edge lies at the zone-boundary point k = (0, 1, 0): 2.99 mₑ at 2° from c, 30.8 at 2° from the normal to the bc plane and 130 along b, with a harmonic mean of 8.01. Their density-of-states mass, with all bands and valleys, is 9.88 mₑ. At the edge's own wavevector, the next band lies 0.39 eV higher. Among the states within 0.1 eV of the edge, that vertical distance falls to about 0.20 eV.", "Holes, whose edge lies at a point near k = (0.11, 0, −0.44): 8.79 mₑ at 4° from a, 16.2 along b and 74 at 4° from the normal to the ab plane, with a harmonic mean of 15.9. Their density-of-states mass, with all bands and valleys, is 18.2 mₑ. At the edge's own wavevector, the next band lies 0.03 eV lower. Among the states within 0.1 eV of the edge, that vertical distance falls to zero.", "HSE06 puts the conduction bottom near k = (0, 0.67, 0), so the electrons' masses may differ from these.", "HSE06 puts the valence top near k = (0, 0.67, 0), so the holes' masses may differ from these.", "The remaining notes are on the crystal's structure and ground state.", "Its volume ends 6% smaller than in the measured structure from which it began. The calculation leaves out thermal and zero-point expansion."], "on_the_method": {"known_error": "We have no test on crystals of molecules or on bands as narrow as its electrons' and holes', whose masses depend strongly on the functional, and whose real carriers often hop as small polarons."}}, "run_times": {"this_property": ["r²SCAN+rVV10 single point with band energies, 6 runs (34 atoms, 36 k-points): from 8 s (bands at 2 k-points) to 33 s (bands at 320 k-points) on 16 vCPUs, summing to 2.1 min.", "BoltzTraP2, band interpolation and Boltzmann transport (34 atoms, 6 bands, 406 irreducible k-points): 4 s on 4 vCPUs (AMD EPYC).", "Together these used 34 vCPU-minutes."]}}